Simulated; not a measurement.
{"formula": "Y3Pt2Ga7", "space_group": "Cmmm", "property": "Bader charges", "method": {"name": "r²SCAN, with Bader's analysis of the density", "program": "our DFT code", "known_error": "In our tests on over 100 crystals, our DFT code's and VASP's mean charges of an element differed by 0.01 e in the median, and by about 0.3 e at most, in perchlorates, where our DFT code's match a calculation with all the electrons."}, "notes": ["Sites are numbered by element in the order of the structure's list, and are given only where an element's atoms differ by 0.05 e or more.", "A Bader charge is not an oxidation state: in a salt it's usually smaller, and in an alloy it also counts how the atoms share the space.", "Our own script averages the atoms' charges, and gives any maximum of the density on a bond between two like atoms of a non-metal or metalloid to those atoms.", "Electrons between the atoms, as in an electride, count as an atom's unless the density has a maximum there.", "The values leave out spin–orbit coupling."], "values": {"mean_charges_e": {"Y": 1.68, "Pt": -1.72, "Ga": -0.23}, "charges_of_unlike_sites_e": {"Y1": 1.49, "Y2": 1.78, "Ga1": -0.55, "Ga2": -0.61, "Ga3": 0.04, "Ga4": 0.04}, "mean_basin_volumes_Å3": {"Y": 15.9, "Pt": 26.0, "Ga": 19.0}}, "structure": {"cell": {"a": 4.205, "b": 26.31, "c": 4.204}, "sites": [["Y", "2a", 0, 0, 0], ["Y", "4j", 0, 0.3184, 0.5], ["Pt", "4i", 0, 0.1319, 0], ["Ga", "2c", 0.5, 0, 0.5], ["Ga", "4i", 0, 0.2251, 0], ["Ga", "4i", 0, 0.4187, 0], ["Ga", "4j", 0, 0.0813, 0.5]], "relaxed_in": "r²SCAN", "starting_structure": "a calculated one from the Alexandria database"}, "ground_state": {"method": "r²SCAN", "program": "our DFT code", "energy_above_hull_meV_per_atom": 32, "magnetic_order": "none"}, "run_times": {"this_property": ["Our DFT code, r²SCAN single point with Bader charges (12 atoms, 480 k-points): 19 s on 16 vCPUs (AMD EPYC)."]}}